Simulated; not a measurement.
{"formula": "FrLiI2", "space_group": "P4/nmm", "property": "refractive index and optical absorption", "method": {"name": "r²SCAN with spin–orbit coupling, by independent particles, with the shift that would give HSE06's gap without the coupling, and without excitons, local fields or phonons", "program": "dft", "known_error": "In our tests it missed 15 measured gaps of compounds of Tl, Pb or Bi by 0.4 eV on average, mostly too low, and eight refractive indices were 4% too high."}, "notes": ["Each transition is smeared by 0.1 eV, which limits how well an onset is placed.", "The onsets rest on HSE06's gap, which is too narrow in such halides, and leave out excitons, which lower a real edge and so take back part of that error. In our tests on five, that gap lay from 1.5 eV under the measured edge of absorption to 0.3 above it.", "The remaining notes are on the crystal's structure and ground state.", "Nearly all the compounds of Fr from which the hull is built are copies of like elements' compounds, so a missing competing phase is likelier than usual.", "The gap of a halide in r²SCAN+rVV10 is typically 25 to 35% too narrow, by our tests."], "values": {"refractive_index_at_long_wavelengths": 1.84, "electronic_permittivity": 3.4, "refractive_index_at_589_nm": 1.89, "refractive_index_at_589_nm_by_polarisation": {"across c": 1.9, "along c": 1.88}, "birefringence_at_long_wavelengths": 0.016, "birefringence_at_589_nm": 0.019, "abbe_number": 25, "onset_of_direct_absorption_at_1_per_μm_eV": 4.53, "onset_above_band_gap_eV": 0.2, "onset_of_direct_absorption_at_10_per_μm_eV": 5.38, "direct_absorption_at_589_nm_per_μm": 0, "efficiency_of_an_ideal_solar_cell_0.5_μm_thick_by_direct_absorption_percent": 0.0}, "structure": {"origin_choice": 2, "cell": {"a": 5.6, "c": 10.589}, "sites": [["Fr", "2c", 0.25, 0.25, 0.2933], ["Li", "2c", 0.25, 0.25, 0.9135], ["I", "2a", 0.75, 0.25, 0], ["I", "2c", 0.25, 0.25, 0.6581]], "relaxed_in": "r²SCAN+rVV10", "starting_structure": "a guess, made by putting other elements into another crystal's structure, with its cell estimated from like compounds, by learned potentials and a fit to DFT's volumes"}, "ground_state": {"method": "r²SCAN+rVV10", "program": "dft", "energy_above_hull_meV_per_atom": 7, "magnetic_order": "none"}, "notes_on_the_results": {"notes": ["Every transition is moved up by 0.31 eV, which without the coupling would make the least direct gap 4.77 eV, as in HSE06. The coupling narrows r²SCAN's least direct gap by 0.35 eV, to 4.12 eV, which the shift makes 4.42 eV. It narrows r²SCAN's band gap by 0.08 eV, and the same change turns the 4.40 eV in HSE06 into 4.33 eV.", "Some polarisation reaches 1 per μm at 4.49 eV, and at 4.60 eV all of them do, a spread of 0.11 eV. By axis, it is first reached at 4.49 eV across c and 4.60 eV along c.", "Up to 11 eV, the mean ε₂, smoothed by 0.1 eV, has a peak of 6.6 at 7.1 eV.", "Without the coupling, by the same functional and shift, absorption would reach 1 per μm at 4.82 eV, which is 0.42 eV above its band gap of 4.40 eV; the spread between polarisations would be 0.20 eV; the index at 589 nm would be 1.88; the Abbe number would be 26.2; a film's efficiency would be 0.0%."]}, "run_times": {"this_property": ["r²SCAN single point, 2 runs (8 atoms): 7 s (36 k-points) and 34 s (128 k-points) on 4 vCPUs (Intel Xeon).", "r²SCAN single point with band energies, 3 runs (8 atoms, 36 k-points): from 8 s (bands at 6 k-points) to 22 s (bands at 43 k-points) on 4 vCPUs (Intel Xeon), summing to 50 s.", "HSE06 single point with band energies (8 atoms, 18 k-points, bands at 2 k-points): 18 s on 16 vCPUs (Intel Xeon).", "r²SCAN+SOC single point with band energies (8 atoms, 36 k-points, with a search for the band edges over many further k-points): 5.1 min on 16 vCPUs (Intel Xeon).", "r²SCAN+SOC single point with independent-particle optics (8 atoms, 75 k-points, 4,800-point k-mesh for the optics, 112 empty bands): 46 min on 32 vCPUs (Intel Xeon).", "r²SCAN single point with independent-particle optics (8 atoms, 75 k-points, 4,800-point k-mesh for the optics, 56 empty bands): 3.8 min on 16 vCPUs (Intel Xeon).", "r²SCAN single point with independent-particle optics (8 atoms, 75 k-points, 56 empty bands, k·p interpolation between the k-points): 2.5 min on 4 vCPUs (Intel Xeon).", "Together these used 27 vCPU-hours."]}}